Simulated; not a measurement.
{"formula": "SrTeSe2", "space_group": "Pm", "property": "Seebeck coefficient against doping and temperature", "of": {"carriers": "electrons"}, "method": {"name": "Boltzmann equation at a constant relaxation time, on HSE06's bands with spin–orbit coupling, as our own script fitted them to its levels and r²SCAN's", "program": "The DFT code and BoltzTraP2 26.3.1", "known_error": "In our tests on 16 doped crystals with gaps under 1 eV in r²SCAN, it missed 66 measured coefficients by 20 μV/K in the median, and nine in ten by under 70."}, "notes": ["BoltzTraP2 interpolated the bands from 544 k-points that symmetry leaves distinct, and misses further points near the edges by about 1 meV.", "Each mass is that of one parabolic band with as many electrons and the same conductivity or Seebeck coefficient. Those are of the electrons alone, and count the undoped crystal's own among them.", "While one sign of carrier conducts, the coefficient depends on how the relaxation time changes with energy, and not on its length. The second set of values has scattering in proportion to the density of states, which in doped crystals missed measurements by more, nearly always falling short, and sometimes had the wrong sign.", "Doping only moves the Fermi level in the static crystal's bands, which is crude at 10²¹ per cm³. Phonon drag and polarons are left out, and whether the crystal can be so doped or so heated isn't calculated.", "The remaining notes are on the crystal's structure and ground state.", "Without spin–orbit coupling, a narrow gap in r²SCAN+rVV10 of a compound of Sb, Te, Hg or Tl can be too wide as well as too narrow.", "With spin–orbit coupling a gap in r²SCAN+rVV10 is usually too narrow, so it needn't be nearer the real one than the gap without."], "caution": "Some of these results are doubtful; see the notes after them.", "values": {"net_doping_per_cm3": [1e+18, 1e+19, 1e+20, 1e+21], "seebeck_coefficient_microvolt_per_K": {"300 K": [-331, -158, -75, -32], "600 K": [-462, -275, -134, -60], "900 K": [-473, -354, -187, -85]}, "seebeck_coefficient_with_scattering_by_density_of_states_microvolt_per_K": {"300 K": [-266, -91, -18, -16], "600 K": [-362, -173, -44, -17], "900 K": [-402, -239, -81, -20]}, "seebeck_coefficient_by_axis_microvolt_per_K": {"best conducting": {"300 K": [-337, -164, -80, -32], "600 K": [-472, -285, -140, -58], "900 K": [-486, -362, -192, -82]}, "second": {"300 K": [-328, -155, -74, -33], "600 K": [-459, -273, -134, -63], "900 K": [-473, -354, -190, -90]}, "third": {"300 K": [-317, -141, -45, -17], "600 K": [-424, -234, -85, -54], "900 K": [-386, -296, -128, -90]}}, "conductivity_over_relaxation_time_1e18_per_ohm_m_s": {"300 K": [0.11, 1.0, 8.4, 45], "600 K": [0.094, 0.91, 7.6, 45], "900 K": [0.093, 0.77, 6.8, 45]}, "conductivity_over_relaxation_time_by_axis_1e18_per_ohm_m_s": {"best conducting": {"300 K": [0.16, 1.6, 14, 81], "600 K": [0.15, 1.4, 13, 81], "900 K": [0.15, 1.3, 12, 79]}, "second": {"300 K": [0.13, 1.2, 9.0, 52], "600 K": [0.1, 1.0, 8.3, 52], "900 K": [0.1, 0.85, 7.5, 51]}, "third": {"300 K": [0.042, 0.37, 2.0, 2.7], "600 K": [0.029, 0.27, 1.7, 3.4], "900 K": [0.024, 0.19, 1.3, 4.0]}}, "undoped_seebeck_coefficient_microvolt_per_K": {"600 K": -256, "900 K": -224}, "undoped_seebeck_coefficient_with_scattering_by_density_of_states_microvolt_per_K": {"600 K": -516, "900 K": -362}, "undoped_seebeck_coefficient_by_axis_microvolt_per_K": {"best conducting": {"600 K": -297, "900 K": -255}, "second": {"600 K": -218, "900 K": -222}, "third": {"600 K": -201, "900 K": -67}}, "undoped_conductivity_over_relaxation_time_1e18_per_ohm_m_s": {"600 K": 0.0017, "900 K": 0.044}, "undoped_conductivity_over_relaxation_time_by_axis_1e18_per_ohm_m_s": {"best conducting": {"600 K": 0.0026, "900 K": 0.07}, "second": {"600 K": 0.002, "900 K": 0.048}, "third": {"600 K": 0.00056, "900 K": 0.013}}, "undoped_carriers_of_each_sign_per_cm3": {"600 K": 1.2e+16, "900 K": 3.9e+17}, "fermi_level_above_the_conduction_band_bottom_eV": {"300 K": [-0.03, 0.05, 0.19, 0.48], "600 K": [-0.13, -0.01, 0.17, 0.48], "900 K": [-0.26, -0.09, 0.12, 0.46]}, "conductivity_mass_in_electron_masses": {"300 K": [0.25, 0.27, 0.34, 0.62], "600 K": [0.3, 0.31, 0.37, 0.62], "900 K": [0.36, 0.37, 0.41, 0.63]}, "seebeck_mass_in_electron_masses": {"300 K": [0.28, 0.31, 0.56, 1.1], "600 K": [0.39, 0.42, 0.56, 1.0], "900 K": [0.51, 0.52, 0.62, 0.99]}, "highest_power_factor_over_relaxation_time_1e10_W_per_m_K2_s": {"300 K": 4.7, "600 K": 16, "900 K": 32}, "doping_at_that_power_factor_per_cm3": {"300 K": 1e+20, "600 K": 1e+21, "900 K": 1e+21}, "seebeck_coefficient_at_that_power_factor_microvolt_per_K": {"300 K": -76, "600 K": -60, "900 K": -85}, "with_a_coefficient_of_at_least_100_microvolt_per_K": {"highest_power_factor_over_relaxation_time_1e10_W_per_m_K2_s": {"300 K": 3.8, "600 K": 14, "900 K": 31}, "doping_at_that_power_factor_per_cm3": {"300 K": 4e+19, "600 K": 1e+20, "900 K": 6e+20}, "seebeck_coefficient_at_that_power_factor_microvolt_per_K": {"300 K": -100, "600 K": -115, "900 K": -101}}, "gap_of_these_bands_eV": 0.78}, "structure": {"cell": {"a": 4.434, "b": 7.746, "c": 7.077, "beta": 92.34}, "sites": [["Sr", "1a", 0, 0, 0], ["Sr", "1b", 0.0126, 0.5, 0.3013], ["Te", "1a", 0.2559, 0, 0.4734], ["Te", "1b", 0.3258, 0.5, 0.8731], ["Se", "2c", -0.0094, 0.25, 0.6492], ["Se", "2c", 0.5133, 0.2546, 0.1405]], "relaxed_in": "r²SCAN+rVV10", "starting_structure": "a calculated one from the Alexandria database"}, "ground_state": {"method": "r²SCAN+rVV10", "program": "dft", "energy_above_hull_meV_per_atom": 56, "magnetic_order": "none"}, "notes_on_the_results": {"notes": ["The bands are r²SCAN's, corrected by a fit to HSE06's own levels at 40 k-points. Near the edges the fit misses a point that is left out of it by about 5 meV, on average.", "The bands have a gap of 0.78 eV, against a gap of 0.49 eV in r²SCAN with spin–orbit coupling. HSE06 was made self-consistent on a thin k-mesh, which can widen a narrow gap by about 0.05 eV.", "Within 0.3 eV of their bottom, the conduction bands have minima at a point near k = (0.19, 0, 0.03) (2 valleys, in one spin–orbit branch) and at a point near k = (0.19, 0, 0.02) (2 valleys, in one spin–orbit branch, 0.13 eV higher). Here k is in the reciprocal axes of the conventional cell. Valleys with a barrier of under 15 meV between them count as one. Where the coupling parts the spins, a valley that is named for a point may lie beside it.", "The undoped crystal's own electrons and holes change the coefficient by 10 μV/K or more up to 10¹⁸ per cm³ at 900 K, and the second set's often at heavier doping and lower temperature too. Those values hang on the gap, and on giving electrons and holes the same relaxation time.", "The undoped values hang on the gap, and the coefficient above all on the assumption that electrons and holes have the same relaxation time. At 600 K they hold only for a perfect crystal, since a real one's defects can outnumber so few carriers. At 300 K the gap is too wide for the sums to give them.", "The values without an axis are for grains of all orientations side by side. In so low a symmetry the axes are the conductivity's principal ones, which are found anew at each doping and temperature. It can conduct under 5% as well along the third as it does at best, so the coefficient there is of little use, and a few carriers of the other sign can set it.", "The highest power factor is sought among the dopings of 10¹⁷ to 10²¹ per cm³ that give the coefficient the carriers' own sign, and leave the Fermi level within 0.5 eV of the gap. At 600 and 900 K it is still rising at one of those limits. At 300, 600 and 900 K its coefficient is under 100 μV/K in size, so the carriers' own conduction of heat would leave a poor thermoelectric."]}, "run_times": {"this_property": ["r²SCAN single point, 2 runs (8 atoms): 14 s (45 k-points) and 21 s (168 k-points) on 4 vCPUs (AMD EPYC).", "r²SCAN single point with band energies (8 atoms, 90 k-points, bands at 176 k-points): 17 s on 16 vCPUs (AMD EPYC).", "r²SCAN single point with band energies, 2 runs (8 atoms, 90 k-points): 19 s (bands at 20 k-points) and 25 s (bands at 30 k-points) on 4 vCPUs (AMD EPYC).", "r²SCAN+SOC single point with band energies, 9 runs (8 atoms, 84 k-points): from 16 s (bands at 13 k-points) to 58 s (bands at 117 k-points) on 16 vCPUs (AMD EPYC), summing to 5.2 min.", "Gaussian-process model of a hybrid's correction to the bands, 3 runs: 2 to 3 s each on 4 vCPUs (AMD EPYC), summing to 7 s.", "HSE06+SOC single point with band energies, 2 runs (8 atoms, 16 k-points, light settings): 1.9 min (bands at 13 k-points) and 3.1 min (bands at 18 k-points) on 16 vCPUs.", "BoltzTraP2, band interpolation and Boltzmann transport (8 atoms, 10 bands, 544 irreducible k-points): 29 s on 4 vCPUs (AMD EPYC).", "BoltzTraP2, band interpolation and search for valleys (8 atoms, 10 bands, 544 irreducible k-points): 22 s on 4 vCPUs (AMD EPYC).", "Together these used 3.0 vCPU-hours."]}}